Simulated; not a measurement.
{"formula": "BaCuS3", "space_group": "P2_1", "property": "lattice thermal conductivity", "of": {"temperature_K": 600}, "method": {"name": "the phonons' Boltzmann equation with three-phonon, four-phonon and isotope scattering but none by electrons, and wave-like tunnelling between branches, on forces from r²SCAN+rVV10", "program": "The DFT code, phono3py 4.13 and FourPhonon 1.3, with our own scripts for the force constants", "known_error": "In our tests near 300 K, some in PBEsol, crystals that were too anharmonic for this method or had imaginary modes came out at 0.3 to 4 times the measured value."}, "notes": ["The crystal is taken as perfectly ordered, and any mixing of its elements on one kind of site, as in a solid solution, would usually lower the conductivity, and greatly if their masses differ widely.", "An element's sites are numbered in the order in which the structure lists them.", "The supercells' electrons are smeared by 0.2 eV, which weakens any anomaly that comes from the Fermi surface.", "Wavevectors q are in the reciprocal axes of the conventional cell."], "caution": "Some of these results are doubtful; see the notes after them.", "values": {"conductivity_W_per_m_K": null}, "structure": {"cell": {"a": 4.926, "b": 6.29, "c": 7.888, "beta": 100.91}, "sites": [["Ba", "2a", 0.2556, 0, 0.2573], ["Cu", "2a", 0.4536, -0.0016, 0.845], ["S", "2a", 0.0984, 0.8928, 0.6399], ["S", "2a", 0.3008, 0.5041, 0.3764], ["S", "2a", 0.2991, 0.3035, 0.9419]], "relaxed_in": "r²SCAN+rVV10", "starting_structure": "a calculated one from the Alexandria database"}, "ground_state": {"method": "r²SCAN+rVV10", "program": "dft", "energy_above_hull_meV_per_atom": 64, "magnetic_order": "none"}, "notes_on_the_results": {"notes": ["The conductivity isn't settled, since in displacements as large as thermal motion's at 600 K the cubic forces are 36.1% of the harmonic ones, and we trust force constants of the lattice at rest only up to 30%. Its phonons' widths are on average 8.0% of their frequencies. The fitted force constants give no imaginary phonon.", "The solution itself came to 0.89 W/(m K), as a mean over directions. That and the figures below may be far off, and count as no values. In our tests, crystals that were too anharmonic mostly came out at 0.4 to 0.9 times their measured conductivities, but CuI at 4 times. The force constants were fitted to the forces in 142 randomly displaced supercells, without the long-range forces of Born charges, which need a gap.", "By direction, the solution came to 1.09 W/(m K) along a, 0.88 along b and 0.75 along c, and its principal values are 0.71, 0.88 and 1.09. The lowest lies 8° from the normal to a and b.", "In r²SCAN+rVV10 the crystal has no gap, or one of under 0.1 eV. Heat that electrons carry, which is most of a good metal's, is left out, and so is their scattering of phonons. In our test, InAs, InSb and black phosphorus, whose calculated gaps are under 0.1 eV, came within 13% of their measured conductivities. Cu, TiC and θ-TaN came within 15% of the lattice's part in published calculations that have that scattering, but W was 4 times as high. Al was about 2 to 3.5 times as high as published even without it. TiN, HfN, TaC and NbC, which were checked for their high values, were 4 to 9 times as high as published lattice parts.", "The heat capacity is 1.69 MJ/(m³ K). In displacements as large as classical thermal motion's, the cubic forces are 36% of the harmonic ones. The strongest bonds set that figure, which says little of a loosely held atom. Over all the modes, most of which carry little heat, the phonons' widths are on average 8.0% of their frequencies, and would be 4.9% without four-phonon scattering. Four-phonon collisions make 14% of the scattering of those that carry the heat.", "Half of the heat is carried by phonons below 35 cm⁻¹, and nine tenths below 77, in a spectrum that reaches 483 and whose widest gap runs from 325 to 466. Half is carried by free paths of over 14 nm, in modes that hold 0.67% of the heat capacity. Half is carried by phonons that are faster than 1.8 km/s, and half by those that live longer than 6.3 ps. These medians follow whichever modes still carry the heat, so more scattering can raise them.", "By frequency, in steps of 10 cm⁻¹ from zero, the shares of the heat are 3, 14, 22, 19, 15, 9, 5, 4, 2 and 2%, with 5% above 100. By branch, counted from the lowest at each wavevector, the first 6 carry 26, 24, 31, 4, 2 and 2%, and the other 24 together 10%.", "These are the 8 modes with the largest shares of the heat on this mesh of 1,001 wavevectors, each with its number of equivalent wavevectors, its frequency, speed and lifetime, and their joint share: branch 3 at q = (1/13, 0, 0), ×2, 23 cm⁻¹, 4.1 km/s, 29 ps, 4.1%; branch 3 at q = (0, 1/11, 1/7), ×4, 31 cm⁻¹, 3.9 km/s, 15 ps, 3.3%; branch 3 at q = (1/13, 1/11, 0), ×4, 28 cm⁻¹, 3.8 km/s, 15 ps, 2.9%; branch 3 at q = (0, 0, 1/7), ×2, 24 cm⁻¹, 3.8 km/s, 17 ps, 2.4%; branch 3 at q = (1/13, 1/11, −1/7), ×4, 35 cm⁻¹, 3.7 km/s, 8.7 ps, 1.6%; branch 3 at q = (1/13, 0, −1/7), ×2, 30 cm⁻¹, 3.9 km/s, 12 ps, 1.6%; branch 3 at q = (0, 1/11, 0), ×2, 20 cm⁻¹, 4.1 km/s, 13 ps, 1.5%; branch 1 at q = (0, 1/11, 0), ×2, 8 cm⁻¹, 1.6 km/s, 79 ps, 1.5%. The modes nearest Γ also stand for the longer waves that the mesh misses, so their shares, and those of the lowest frequencies, depend on the mesh.", "It would be 15% higher without four-phonon scattering, the same with one isotope of each element, and 1% lower by relaxation times, which treat every collision as resisting the flow. Tunnelling between modes gives 15% of it, or 0.14 W/(m K), which is left out of the shares of the heat above. Our own correction for the longest sound waves, which phono3py's mesh samples poorly, gives 12% of the conductivity. In grains of 100 nm, whose walls scatter every phonon, it is 0.74 W/(m K), or 83% as much. That includes 0.14 W/(m K) of tunnelling, which was calculated again with the walls' scattering added to the modes' widths. Of the heat in those grains, tunnelling aside, half is carried below 39 cm⁻¹ and nine tenths below 84, and the lowest three branches carry 77%. With tunnelling, the conductivity within such a grain is 0.89 W/(m K) along a, 0.75 along b and 0.61 along c. Tunnelling isn't calculated again for the mean values without four-phonon scattering and with one isotope of each element, but is held at 0.14 W/(m K).", "By the fitted force constants, the lowest optical mode at Γ is 54 cm⁻¹, with 70% of its kinetic energy on Ba, 20% on S and 10% on Cu; and the lowest mode of the waves that double the cell, at q = (0, 0, 1/2), is 35 cm⁻¹, moving the atoms mostly along b, with 44% of its kinetic energy on Ba, 31% on Cu and 25% on S (13% on S3). Under 40 cm⁻¹ the fit can be off by tens of cm⁻¹, and can hide a weak instability. A mode can be low because its atoms are heavy, so these shares needn't show which atom is held most loosely.", "At 600 K its phonons are strongly damped. Heat then also shifts their frequencies, which is left out, and can change the value by a third or more.", "A separate calculation of its harmonic spectrum, by frozen waves, found no imaginary mode at its own wavevectors."]}, "run_times": {"this_property": ["Drawing of randomly displaced supercells: 2 s on 4 vCPUs (AMD EPYC).", "r²SCAN+rVV10 single point, 146 runs: from 11 s (40 atoms, 24 k-points) to 37 s (30 atoms, 80 k-points) on 16 vCPUs (AMD EPYC), summing to 49 min.", "phono3py and FourPhonon, phonon Boltzmann transport with three-phonon scattering and randomly sampled four-phonon processes, after a fit of force constants to given forces (10 atoms, 1,001 three-phonon q-points): 5.3 min on 16 vCPUs (AMD EPYC).", "Together these used 14 vCPU-hours."]}}